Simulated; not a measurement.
{"molecule": "RhO(OH)2", "what": "The cross section and rate for the ionisation of dihydroxooxorhodium by electrons, with its polarisability, in the gas", "formula": "H2O3Rh", "ligands": {"OH": "hydroxo"}, "about": "Each species is calculated as one molecule in vacuum, in its lowest form found. Molecules are chosen to fill series, and some have never been made.", "series": ["The ions of MO(OH)2, in the gas", "The ions of Rh(O)X2, in the gas", "The ions of RhO(OH)ₙ, in the gas"], "method": {"structure": "The lowest form found of the neutral, a doublet, from starts that the learned potential OrbMol-v2 proposed. It was relaxed in ωB97X-D3(BJ), in PySCF.", "cross_section": "The binary-encounter-Bethe (BEB) model of Kim and Rudd (Phys. Rev. A 50, 3954), a formula with no fitted constant, on the binding and kinetic energies of Hartree–Fock orbitals from PySCF 2.15.1. Those are in def2-TZVP. The level with the largest share (96%) of the orbital that ωB97X-D3(BJ)'s ion lacks is moved to ωB97M-V's vertical ionisation energy, as is any that lies above that, and the others keep Hartree–Fock's energies, which are often too deep. The rates depend strongly on those levels, so they're rougher than the peak. It's the total over all the ions that a collision gives, but leaves out excitation followed by autoionisation. Orbitals of like energies are listed together. Atoms beyond Ne have that basis uncontracted, and SBKJC core potentials, after Huo and Kim (Chem. Phys. Lett. 319, 576). Ionisation from those cores is left out.", "on_G₀W₀'s_levels": "The same sum, on ωB97X-D3(BJ)'s orbitals in that basis, with their binding energies from PySCF's G₀W₀ (density-fitted, by analytic continuation), and with no level moved. Each estimates a band of the photoelectron spectrum, without spin–orbit coupling, though beyond about 20 eV a real band often breaks up into satellites. Levels that DFT puts deeper than 40 eV only keep DFT's energies, and are marked so. A level's make-up is Löwdin's, in the free atoms' orbitals. Each spin has levels of its own, which only roughly stand for the ion's multiplets.", "dipole_and_polarisability": "ωB97M-V without its VV10 term, in PySCF, with all electrons in x2c-TZVPPall and diffuse functions. The polarisability is the electronic part alone, from the dipole in small static fields."}, "checks_against_measurements": ["On 1 measured peak cross section of a transition metal's compound, BEB on Hartree–Fock's levels is off by 0.30 Å² (2.0%), but that is too few to judge. BEB on G₀W₀'s levels is off by 9.7%.", "The rates, and the cross sections away from the peak, aren't checked.", "On 23 measured first photoelectron bands of transition metals' compounds (mostly closed shells), G₀W₀ is off by a mean of 0.25 eV (2.6%) and at most 0.7 eV, which passes the limit of 5% that was set beforehand. Their deeper levels aren't checked.", "On 16 measured polarisabilities (of hydrides, halides, three metallocenes and OsO4), ωB97M-V is off by a mean of 0.31 Å³ (3.6%), which passes the limit of 6% that was set beforehand, as do its trends. It had no case like this one, so this counts as unchecked."], "vertical_ionisation_energy_eV": {"ωB97M-V": 10.27, "PBE0-D3(BJ)": 10.07, "r²SCAN-D4": 9.84, "B2GP-PLYP-D3(BJ)": 10.42, "CCSD(T)": 10.21}, "Hartree–Fock_orbitals_[binding_eV,kinetic_eV,electrons]": [[11.7, 65.5, 2, "moved to the ionisation energy"], [12.9, 77.1, 2], [13.1, 80.8, 1], [13.6, 63.8, 3], [14.5, 64.2, 3], [15.0, 65.2, 1], [15.6, 63.6, 1], [15.9, 63.9, 1], [17.0, 61.3, 1], [17.4, 60.3, 1], [17.5, 67.0, 1], [18.6, 67.3, 1], [19.0, 56.0, 3], [19.6, 57.4, 1], [20.6, 66.7, 1], [33.8, 81.5, 1], [35.9, 74.4, 4], [38.2, 86.4, 1], [67.8, 65.3, 5], [69.1, 64.8, 1], [105.7, 43.6, 2], [560.8, 794.6, 6]], "BEB_cross_section_Å²": {"12 eV": 0.135, "15 eV": 0.597, "20 eV": 2.12, "30 eV": 4.92, "50 eV": 7.67, "70 eV": 8.67, "100 eV": 9.0, "200 eV": 7.91, "500 eV": 5.05, "1000 eV": 3.17}, "its_peak": {"eV": 98, "Å²": 9.0}, "BEB_rate_coefficient_for_Maxwellian_electrons_m³_per_s": {"kT = 2 eV": {"value": 9.8e-17, "with_the_methods'_highest_and_lowest_ionisation_energies": [9.3e-17, 1.2e-16]}, "kT = 3 eV": {"value": 9.7e-16, "with_the_methods'_highest_and_lowest_ionisation_energies": [9.4e-16, 1.1e-15]}, "kT = 5 eV": {"value": 7.7e-15, "with_the_methods'_highest_and_lowest_ionisation_energies": [7.6e-15, 8.1e-15]}, "kT = 10 eV": {"value": 4.8e-14, "with_the_methods'_highest_and_lowest_ionisation_energies": [4.8e-14, 4.9e-14]}}, "on_G₀W₀'s_levels": {"G₀W₀_levels_[binding_eV,kinetic_eV,electrons,make-up]": [[10.1, 64.9, 1, "62% Rh 4d, 24% O 2p"], [10.3, 75.1, 2, "56% Rh 4d, 36% O 2p"], [10.6, 79.6, 1, "62% Rh 4d, 33% O 2p"], [10.9, 80.0, 1, "62% Rh 4d, 33% O 2p"], [12.0, 64.2, 2, "98% O 2p"], [12.5, 61.8, 2, "95% O 2p"], [12.9, 64.1, 2, "76% O 2p, 22% Rh 4d"], [13.3, 63.3, 1, "66% O 2p, 28% Rh 4d"], [13.9, 64.0, 2, "68% O 2p, 26% Rh 4d"], [15.0, 61.8, 2, "62% O 2p, 30% Rh 4d"], [15.5, 67.2, 2, "54% O 2p, 40% Rh 4d"], [16.0, 69.7, 1, "55% O 2p, 36% Rh 4d"], [17.5, 57.3, 4, "62% O 2p, 22% Rh 4d"], [29.0, 84.1, 1, "84% O 2s"], [30.1, 84.9, 1, "85% O 2s"], [31.0, 75.3, 4, "76% O 2s"], [58.7, 65.8, 2, "100% Rh 4p", "DFT's"], [60.2, 65.3, 3, "98% Rh 4p", "DFT's"], [61.5, 65.1, 1, "97% Rh 4p", "DFT's"], [93.4, 44.1, 2, "98% Rh 4s", "DFT's"], [524.3, 793.9, 6, "100% O 1s", "DFT's"]], "BEB_cross_section_Å²": {"12 eV": 0.27, "15 eV": 1.26, "20 eV": 3.45, "30 eV": 6.68, "50 eV": 9.74, "70 eV": 10.8, "100 eV": 11.0, "200 eV": 9.43, "500 eV": 5.93, "1000 eV": 3.69}, "its_peak": {"eV": 92, "Å²": 11.0}, "BEB_rate_coefficient_for_Maxwellian_electrons_m³_per_s": {"kT = 2 eV": 1.9e-16, "kT = 3 eV": 1.7e-15, "kT = 5 eV": 1.2e-14, "kT = 10 eV": 6.7e-14}, "agreement": "Its first level, at 10.12 eV, is 2% below ωB97M-V's vertical ionisation energy without its spin–orbit shift. Its peak is 22% above that on Hartree–Fock's levels, and its rate at kT = 3 eV is 78% above theirs."}, "in_ωB97M-V": {"dipole_moment_D": 2.57, "mean_polarisability_Å³": 7.33}, "atoms_in_ωB97X-D3(BJ)_Å": "Rh 0.000 0.000 0.000; O 0.451 0.571 -1.475; O 0.928 0.424 1.539; H 1.679 -0.165 1.683; O -1.388 -1.201 0.201; H -1.097 -2.114 0.080", "run_times": ["ωB97X-D3(BJ) relaxations of a neutral species, with its vibrations, and its single points in four functionals and with spin–orbit coupling, and its ions at that structure, its Hartree–Fock orbitals and its dipole in small fields, in PySCF (6 atoms): 1,280 s on 4 vCPUs (AMD EPYC).", "ωB97X-D3(BJ) single points of a neutral and its cation, with the neutral's Hartree–Fock orbitals and G0W0 levels, in PySCF (6 atoms): 28 s on 4 vCPUs (AMD EPYC)."]}